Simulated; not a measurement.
{"formula": "Ca4PrO(BO3)3", "space_group": "Cm", "property": "the electronic and static permittivities, Born charges and optical vibrations at Γ", "method": {"name": "the dielectric response, starting from the crystal as relaxed in PBE0", "program": "our DFT code", "run_in": "PBE0", "as_run": ["Our DFT code calculated the response to a field and the vibrations at Γ by perturbation theory in PBE0, for the relaxed crystal. The force constants come from a coarser k-mesh than usual, and are corrected by the change that r²SCAN shows between the two."], "by_quantity": ["birefringence: PBE0, of the electrons alone, at long wavelengths; in size", "refractive index: PBE0, of the electrons alone, at long wavelengths"], "in_general": "Perturbation theory gives the electronic permittivity and, except in most magnets, the Born charges. Where it can't take the ground state's functional, another stands in. Harmonic vibrations give the ions' part. Against measurements, r²SCAN's electronic permittivity was typically 5% off (HSE06's 2%), at worst 31% high or 66% low, and the top frequency 3%. Across 120 crystals, r²SCAN's static permittivity was typically 4% off below 20, and 21% above. Our DFT code gives the electrons' response and force constants. A repeat uses VASP. Our own scripts take slopes where runs give only forces or Berry phases, impose symmetry and sum rules, find the modes, and apply Gonze and Lee's formulas.", "caveats": ["Our PAW files hold the 4f electrons of Pr in the core, as those of a trivalent ion, so its 4f moments and levels are left out unless a method treats that shell by name."]}, "notes": ["Our DFT code calculated the response to a field and the vibrations at Γ by perturbation theory in PBE0, for the relaxed crystal. The force constants come from a coarser k-mesh than usual, and are corrected by the change that r²SCAN shows between the two."], "caution": "Some of these results are doubtful; see the notes after them.", "structure": {"cell": {"a": 8.147, "b": 16.034, "c": 3.62, "beta": 101.46}, "sites": [["Ca", "4b", 0, 0.1138, 0], ["Ca", "4b", 0.1271, 0.3189, 0.3368], ["Pr", "2a", 0.3554, 0, 0.6694], ["B", "2a", 0.7393, 0, 0.3759], ["B", "4b", 0.3107, 0.1957, 0.7556], ["O", "2a", 0.176, 0, 0.087], ["O", "2a", 0.5669, 0, 0.2805], ["O", "4b", 0.1576, 0.8303, 0.5578], ["O", "4b", 0.3241, 0.4255, 0.423], ["O", "4b", 0.3221, 0.2706, 0.9411], ["O", "4b", 0.4515, 0.1469, 0.7622]], "relaxed_in": "PBE0", "starting_structure": "a measured one from the Crystallography Open Database"}, "values": {"electronic_permittivity": 2.9, "static_permittivity": null, "refractive_index": 1.702, "birefringence": 0.032, "lowest_optical_vibration_at_Γ_in_cm⁻¹": -23, "highest_vibration_at_Γ_without_the_longitudinal_shift_in_cm⁻¹": 1368, "highest_vibration_at_Γ_with_the_longitudinal_shift_in_cm⁻¹": 1380}, "notes_on_the_results": {"notes": ["Electronic permittivity ε∞, with the ions held: 2.92 along b, and from 2.83 to 2.94 in the plane of a and c, with a mean of 2.90. Well below the gap and above the vibrations, the mean gives a refractive index of 1.702, and the birefringence is 0.032.", "Born charges in e, as means over directions, with their range over an element's sites: Ca +2.37 to +2.41, Pr +3.80, B +1.93 to +2.10, O −2.37 to −1.84.", "The static permittivity is too unsure to count as a result. A polar vibration, at 23i cm⁻¹, is too near zero to tell whether the crystal would distort, since for such a vibration a real frequency under 26 cm⁻¹ can't be told from an imaginary one. From the electrons and the real vibrations alone, the static permittivity would be 13.9 along b, and from 8.58 to 10.2 in the plane of a and c, with a mean of 10.9.", "Optical vibrations at Γ, without the longitudinal shift, run from 23i to 1368 cm⁻¹, and number 51. The lowest one's kinetic energy is 53% O, 24% Ca and 23% Pr, and the highest one's 71% B and 29% O. With the field that a long polar wave brings, the highest frequency in any direction is 1380 cm⁻¹.", "By site, the lowest vibration's kinetic energy is 23% Pr, 21% O3, 16% Ca2 and 15% O5."], "on_the_method": {"caveats": ["The static permittivity is too unsure to count as a result. A polar vibration, at 23i cm⁻¹, is too near zero to tell whether the crystal would distort, since for such a vibration a real frequency under 26 cm⁻¹ can't be told from an imaginary one."]}}, "run_times": {"this_calculation": ["Our DFT code, PBE0 DFPT Γ-point phonons with their ground state (18 atoms, 20 k-points): 22 min on 16 vCPUs (AMD EPYC).", "Our DFT code, r²SCAN DFPT Γ-point phonons with their ground state, 2 runs (18 atoms): 2.5 min (20 k-points) and 11 min (48 k-points) on 16 vCPUs.", "Our DFT code, PBE0 single point (18 atoms, 10 k-points): 31 s on 16 vCPUs (AMD EPYC).", "Our DFT code, PBE0 DFPT permittivity and Born charges with their ground state (18 atoms, 10 k-points): 2.8 min on 16 vCPUs (AMD EPYC).", "Together these used 10 vCPU-hours."]}}